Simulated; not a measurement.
{"formula": "Rh2Pd3Pt2", "space_group": "C2/m", "property": "magnetic ground state among collinear orders", "method": {"name": "r²SCAN", "program": "dft", "known_error": "On metals with no moment on V to Ni or in an f shell in our tests, it told rightly whether a magnet has a net moment or is an antiferromagnet in 4 of 7, gave moments to 7 of 18 that have no magnetic order, and made weak magnets' moments several times too large. Its competing phases and elements may have used any of our builds. Put on one zero, their energies agreed within 0.13 meV per atom in nine of ten, but about one magnetic run in fifty ended in another state."}, "notes": ["The moments are spins alone, and a site's is that within a sphere whose radius is about 0.4 of its atom's shortest bond.", "A label such as Pd1 counts that element's sites, in the structure's order.", "The values with spin–orbit coupling rest on a further run, with no atom moved and the spins started along c. All the others leave it out.", "The magnetic orders were compared without spin–orbit coupling, which is strong on Rh, and can change which is lowest.", "r²SCAN can give a metal moments that are too large, or that the real one lacks, and can choose the wrong order."], "caution": "Some of these results are doubtful; see the notes after them.", "structure": {"cell": {"a": 8.71, "b": 3.894, "c": 6.188, "beta": 98.33}, "sites": [["Rh", "4i", 0.4273, 0, 0.2919], ["Pd", "2a", 0, 0, 0], ["Pd", "4i", 0.2861, 0, 0.8569], ["Pt", "4i", 0.1408, 0, 0.4256]], "relaxed_in": "r²SCAN", "starting_structure": "a calculated one from the Alexandria database"}, "values": {"magnetic_order": "ferromagnetic", "kind_of_order_is_decided_in_this_method": true, "net_moment_μB_per_formula_unit": 4.64, "magnetisation_T": 0.52, "site_moments_μB": {"Rh": 1.23, "Pd1": 0.43, "Pd2": 0.44, "Pt": 0.52}, "spin_polarisation_at_fermi_level_percent": -9, "with_spin_orbit": {"sizes_of_spin_moments_μB": {"Rh": 1.13, "Pd": 0.4, "Pt": 0.44}, "net_spin_moment_μB_per_formula_unit": 4.2}, "without_it_on_the_same_k_points": {"sizes_of_spin_moments_μB": {"Rh": 1.24, "Pd": 0.44, "Pt": 0.52}, "net_spin_moment_μB_per_formula_unit": 4.71}, "list_of_orders": [{"order": "parallel spins", "energy_meV_per_magnetic_atom": 0}, {"order": "spins opposed in none of the Rh–Rh pairs at 2.70 Å, all of the Pd2–Pd2 pairs at 2.76 Å, none of the Rh–Rh pairs at 3.89 Å and all at 4.00 Å (1.0 μB on Rh, 0.2 μB on Pd and 0.4 μB on Pt)", "energy_meV_per_magnetic_atom": 51}, {"order": "spins opposed in none of the Rh–Rh pairs at 2.70 Å, all at 3.89 Å and none at 4.00 Å (0.3 μB on Rh, no moment on Pd and no moment on Pt)", "energy_meV_per_magnetic_atom": 70}, {"order": "spins opposed in all of the Rh–Rh pairs at 2.70 Å, none of the Pd2–Pd2 pairs at 2.76 Å, none of the Rh–Rh pairs at 3.89 Å and none at 4.00 Å (0.5 μB on Rh, 0.2 μB on Pd and 0.1 μB on Pt)", "energy_meV_per_magnetic_atom": 75}]}, "ground_state": {"method": "r²SCAN", "program": "dft", "energy_above_hull_meV_per_atom": 36}, "notes_on_the_results": {"notes": ["By their coarse meshes of k-points, the list's energies can be several meV off.", "The polarisation is averaged over about 0.1 eV, and is negative since it favours the minority spin.", "This is the lowest state found from 36 collinear starts. The list's distances and energies, per Rh, are from rougher runs with fewer k-points, on the structure relaxed from parallel spins. With the two compared states relaxed and with the full k-points, the best other state lies 48 meV per Rh higher. The list leaves out further states, from +71 up."]}}